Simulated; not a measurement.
{"formula": "ZrV2", "space_group": "Fd-3m", "property": "relaxed structure and ground state", "method": {"name": "vdW-DF-cx", "program": "VASP 6.6.1", "in_general": "The crystal is relaxed with density functional theory in VASP, a plane-wave PAW code, using vdW-DF-cx, a nonlocal van der Waals functional, with spin. DFT starts from a learned potential's guess (PET-MAD or PET-OMat) where that lies near the starting structure, and from the starting structure too where the guess goes far. A few collinear magnetic orders are tried wherever a moment survives, and the relaxation keeps the starting symmetry unless such an order lowers it. All this is at 0 K, for perfectly ordered crystals, without zero-point energy, spin–orbit coupling or a Hubbard U. VASP gives the energies, forces and stresses, and our own optimiser moves the atoms and the cell, with the stress corrected for the finite cutoff."}, "structure": {"origin_choice": 2, "cell": {"a": 7.266}, "sites": [["Zr", "8a", 0.125, 0.125, 0.125], ["V", "16d", 0.5, 0.5, 0.5]], "relaxed_in": "vdW-DF-cx", "starting_structure": "a measured one from the Crystallography Open Database", "before_relaxation": {"space_group": "Fd-3m", "origin_choice": 2, "cell": {"a": 7.439}, "sites": [["Zr", "8a", 0.125, 0.125, 0.125], ["V", "16d", 0.5, 0.5, 0.5]]}}, "values": {"volume_Å3_per_atom": 15.98, "density_g_per_cm3": 6.69, "formation_energy_eV_per_atom": 0.045, "band_gap_eV": 0.0, "magnetic_order": "none"}, "measured": ["Measured at an unlisted temperature: a = 7.439 Å (Physica Status Solidi, Sectio A: Applied Research 31, 655, 1975; COD 1539828). The relaxed volume is 6.8% smaller."], "notes_on_the_results": {"notes": ["Relaxed ZrV₂: space group Fd-3m, 6 atoms in the primitive cell, 15.98 Å³ per atom, 6.69 g/cm³", "Neighbours: Zr has 12 V at 3.01 Å and 4 Zr at 3.15 Å. V has 6 V at 2.57 Å and 6 Zr at 3.01 Å [icosahedron].", "Formation energy: 0.045 eV per atom, from hcp Zr (space group P6_3/mmc) and bcc V (space group Im-3m).", "Magnetism: no moments. No lower state came from starting with parallel or opposed spins.", "Band gap (vdW-DF-cx): none, so it is a metal. The density of states at the Fermi level, averaged over about 0.1 eV, is 1.75 per eV per atom."]}, "run_times": {"this_calculation": ["VASP, vdW-DF-cx single point, 10 runs: from 35 s (6 atoms, 8×8×8 k-mesh) to 4.3 min (12 atoms, 108 k-points, spin-polarised, light settings) on 16 vCPUs, summing to 17 min.", "The learned potential PET-OMat, finite-difference Hessian to precondition DFT's relaxation (6 atoms): 7 s on 4 vCPUs (Intel Xeon).", "VASP, vdW-DF-cx relaxation (6 atoms, 6×6×6 k-mesh, 3 steps): 53 s on 16 vCPUs (AMD EPYC).", "VASP, vdW-DF-cx single point with band energies (6 atoms, 8×8×8 k-mesh, bands at 51 k-points): 2.1 min on 16 vCPUs (Intel Xeon).", "Together these used 5.4 vCPU-hours."]}}